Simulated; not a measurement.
{"formula": "PtN2", "space_group": "Pa-3", "property": "surface energy and band edges", "of": {"face": "(1 1 0)", "terminations": ["PtN2 (out of Pt2N2), with N at 1.13 Å beneath it as cut", "N, with Pt (out of Pt2N2) at 0.58 Å and N at 1.16 Å beneath it as cut"]}, "method": {"name": "r²SCAN on a slab, with HSE06 for the band edges that are marked so", "program": "dft", "known_error": "In our tests on ten faces, ionisation energies were on average 0.4 eV off in HSE06 and 0.8 in r²SCAN, and up to 1.1 and 1.7 too low (MgO), and seven faces' affinities 0.3 and 0.4 eV off on average, and up to 0.9 and 1.2; the surface energy is untested."}, "notes": ["The band edges given are the crystal's own.", "The surface stress is rough: in our test on one face of a metal, it went from 0.8 to 1.9 N/m with the mesh and the thickness.", "The cut isn't flat, but goes round some atoms.", "The cut breaks 24.3 Pt–N (2.08 Å) bonds per nm², for the two new faces together.", "The slab's two sides differ, so its energy and stress are their means, and any pair of numbers is in the order of the terminations.", "The slab is bare and stoichiometric. A learned potential (PET-OMat) chose its cut and starting positions, from which r²SCAN relaxed it, with its middle held. A reconstruction may have been missed.", "The values leave out spin–orbit coupling.", "The remaining notes are on the crystal's structure and ground state.", "The gap in r²SCAN is typically 20 to 30% too narrow, by our tests."], "caution": "Some of these results are doubtful; see the notes after them.", "values": {"mean_surface_energy_J_per_m2": 2.79, "ionisation_energy_eV": [5.31, 5.32], "electron_affinity_eV": [3.65, 3.66], "ionisation_energy_hse06_eV": [5.53, 5.63], "electron_affinity_hse06_eV": [3.08, 3.17], "work_function_eV": [4.56, 4.57], "mean_tensile_surface_stress_averaged_over_directions_N_per_m": -0.4, "outer_atoms_move_out_from_slab_middle_A": [{"Pt": -0.17, "N": -0.16}, {"N": -0.45}]}, "structure": {"cell": {"a": 4.82}, "sites": [["Pt", "4a", 0, 0, 0], ["N", "8c", 0.4151, 0.4151, 0.4151]], "relaxed_in": "r²SCAN", "starting_structure": "a calculated one from the Open Quantum Materials Database", "slab": {"atoms": 72, "thickness_A": 20.5, "surface_cell": {"a": 4.82, "b": 6.82, "gamma": 90.0}}}, "ground_state": {"method": "r²SCAN", "program": "dft", "energy_above_hull_meV_per_atom": 359, "magnetic_order": "none"}, "notes_on_the_results": {"notes": ["The slab has no gap, because its faces have states of their own or charge passes between them. Moments or a larger reconstruction could open a gap and lower the energy.", "HSE06 was run on a mesh that is coarse for a slab with no gap, so its band edges are less sure.", "The remaining notes are on the crystal's structure and ground state.", "Learned potentials relaxed some other structures of this formula and put them higher, and DFT didn't calculate them, so one may still be lower."]}, "run_times": {"this_property": ["The learned potential PET-OMat, first guess at the structure, which DFT may not use (12 atoms): 7 s on 4 vCPUs (AMD EPYC).", "The learned potential PET-OMat, screening and relaxations of candidate slabs, 3 runs (at most 128 atoms): from 1.8 min (1 face) to 14 min (9 faces) on 16 vCPUs (AMD EPYC), summing to 19 min.", "r²SCAN single point, 4 runs: from 10 s (12 atoms, 120 k-points) to 3.0 min (96 atoms, 10 k-points, cell with vacuum) on 4 vCPUs (Intel Xeon), summing to 5.2 min.", "r²SCAN single point, 2 runs (cell with vacuum): 6 s (60 atoms, 144 k-points) and 10 s (96 atoms, 72 k-points) on one H100 GPU.", "r²SCAN single point, 4 runs: from 8 s (12 atoms, 2,016 k-points) to 1.9 min (60 atoms, 72 k-points, cell with vacuum) on 16 vCPUs (AMD EPYC), summing to 4.5 min.", "r²SCAN relaxation in a fixed cell, 2 runs (cell with vacuum): 80 s (60 atoms, 8 k-points, 8 steps) and 2.8 min (36 atoms, 64 k-points, 5 steps) on 4 vCPUs (AMD EPYC).", "r²SCAN relaxation in a fixed cell, 2 runs (60 atoms, cell with vacuum): 6 s (64 k-points, 5 steps) and 6 s (32 k-points, 6 steps) on one H100 GPU.", "r²SCAN relaxation in a fixed cell, 3 runs (cell with vacuum): from 18 s (36 atoms, 16 k-points, 8 steps) to 1.7 min (48 atoms, 48 k-points, 8 steps) on 16 vCPUs, summing to 3.5 min.", "r²SCAN single point with band energies (60 atoms, 144 k-points, bands at 28 k-points, cell with vacuum): 4.8 min on 16 vCPUs (AMD EPYC).", "r²SCAN single point with band energies (12 atoms, 54 k-points, bands at 1 k-point): 5 s on 4 vCPUs (Intel Xeon Platinum 8259CL).", "HSE06 single point with band energies (12 atoms, 5×5×5 k-mesh, bands at 2 k-points): 22 s on 16 vCPUs (AMD EPYC).", "r²SCAN single point with band energies (12 atoms, 5×5×5 k-mesh, bands at 1 k-point): 5 s on 4 vCPUs (AMD EPYC).", "r²SCAN single point, 2 runs: 8 s (12 atoms, 120 k-points) and 34 s (36 atoms, 25 k-points, cell with vacuum) on 4 vCPUs (AMD EPYC).", "r²SCAN single point, 4 runs (cell with vacuum): from 17 s (48 atoms, 15 k-points) to 3.3 min (72 atoms, 96 k-points) on 16 vCPUs (AMD EPYC), summing to 7.3 min.", "HSE06 single point, 2 runs (cell with vacuum): 1.9 min (36 atoms, 25 k-points) and 2.5 min (48 atoms, 15 k-points) on 16 vCPUs (AMD EPYC).", "r²SCAN relaxation in a fixed cell (72 atoms, 48 k-points, cell with vacuum, 8 steps): 4.4 min on 16 vCPUs (AMD EPYC).", "Together these used 14 vCPU-hours and 29 s of an H100.", "These runs were for 3 cuts of its faces together."]}}